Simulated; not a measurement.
{"formula": "Sc11Nb3O24", "space_group": "P1", "property": "point defect", "of": {"defect": "O vacancy", "site": ["O", "1a", 0.4749, 0.1511, 0.0073]}, "method": {"name": "r²SCAN supercell at one k-point, searched from several starting structures in PBEsol, corrected for its size, and set against HSE06's band edges", "program": "VASP 6.6.1, with our DFT code for the band edges and the permittivity, and pydefect 0.10.1 for the correction", "known_error": "Seven anion vacancies' levels were 0.6 eV from measured ones on average; formation energies were 0.5 eV off for Schottky and Frenkel pairs, nearly all in halides, and a like calculation of neutral oxygen vacancies was 0.8 eV off."}, "notes": ["Charges from +2 to −2 were calculated, in a supercell of 114 atoms whose images lie 9.3 Å apart. There, at one mean-value k-point, away from Γ, VASP relaxed 14 defect structures with PBEsol, and then, with r²SCAN, the best at each charge that the defect held. A relaxation stops, often at its first step in the second functional, once it is predicted to gain under 4 meV more in the first or 8 meV in the second, and that gain is counted. One that runs out of steps may have up to 50 meV left. The size correction (after Kumagai and Oba) uses a static permittivity of 25 to 35 by axis. Of three sites it is on the one that is lowest at a charge of +2, by 0.09 and 0.14 eV in PBEsol. Its other charges were started only there, and on another site its levels may differ. Of the 24 sites that O has, only three were calculated.", "In such a compound of Nb, HSE06's gap may be too wide as well as too narrow, and the levels' depths err with it. The edges' error also passes into the formation energies of charged states, and of those with a shallow or localised carrier.", "The remaining notes are on the crystal's structure and ground state.", "In a wide-gap oxide of Ti, V, Nb, Ta, Mo or W, the gap in r²SCAN is typically 0 to 15% below the measured edge of absorption, by our tests."], "caution": "Some of these results are doubtful; see the notes after them.", "values": {"host_band_gap_eV": 4.8, "stable_charges": [2, 1], "further_charges_may_be_stable": true, "transition_levels": [{"charges": "+2/+1", "above_valence_band_eV": 3.83, "below_conduction_band_eV": 0.97}], "formation_energy_with_fermi_level_at_valence_band_top_eV": {"+2": -5.48, "+1": -1.64}, "formation_energy_with_fermi_level_in_mid_gap_eV": -0.68, "growth_for_these_energies": {"favours_the_defect": "most", "chemical_potentials_from_elements_at_0_K_eV": {"O": -3.91}, "in_equilibrium_with": ["the phases into which the crystal would decompose, in its place", "solid Sc₂O₃ from the Materials Project", "solid ScNbO₄ from the Materials Project", "solid ScNb₃O₆ from our own calculations"]}, "opposite_growth": {"chemical_potentials_from_elements_at_0_K_eV": {"O": -1.1}, "in_equilibrium_with": ["the phases into which the crystal would decompose, in its place", "O₂ gas at 1000 K and 1 bar"], "adds_to_formation_energy_eV": 2.81}, "unpaired_electrons": {"+2": 0, "+1": 1}, "capture_of_a_carrier": {"charge_before": 1, "captures": "hole", "zero_phonon_line_eV": 3.83, "relaxation_energy_eV": 1.11, "mean_phonon_energy_meV": 58, "huang_rhys_factor": 19.1, "classical_barrier_to_nonradiative_capture_eV": 1.68, "emission_peak_if_radiative_eV": 2.73, "emission_width_at_300_K_eV": 0.66}}, "structure": {"cell": {"a": 7.866, "b": 7.887, "c": 7.921, "alpha": 71.33, "beta": 72.25, "gamma": 72.31}, "sites": [["Sc", "1a", 0, 0, 0], ["Sc", "1a", 0.02, 0.7955, 0.6767], ["Sc", "1a", 0.1776, 0.3567, 0.8835], ["Sc", "1a", 0.2123, 0.1602, 0.5556], ["Sc", "1a", 0.3159, 0.971, 0.2177], ["Sc", "1a", 0.4994, 0.4954, 0.4864], ["Sc", "1a", 0.5347, 0.2833, 0.176], ["Sc", "1a", 0.6789, 0.8613, 0.3817], ["Sc", "1a", 0.7099, 0.6495, 0.0634], ["Sc", "1a", 0.8231, 0.4649, 0.7112], ["Sc", "1a", 0.8914, 0.1789, 0.3511], ["Nb", "1a", 0.0995, 0.5815, 0.2858], ["Nb", "1a", 0.3928, 0.6759, 0.8419], ["Nb", "1a", 0.6062, 0.0791, 0.7762], ["O", "1a", 0.0194, 0.2416, 0.7842], ["O", "1a", 0.0208, 0.3498, 0.4033], ["O", "1a", 0.0982, 0.1642, 0.1095], ["O", "1a", 0.1123, 0.9897, 0.4583], ["O", "1a", 0.1904, 0.8041, 0.1544], ["O", "1a", 0.2032, 0.8935, 0.7818], ["O", "1a", 0.2502, 0.5063, 0.0333], ["O", "1a", 0.2794, 0.5882, 0.6887], ["O", "1a", 0.3298, 0.4332, 0.3643], ["O", "1a", 0.3787, 0.2137, 0.6912], ["O", "1a", 0.4371, 0.0641, 0.3713], ["O", "1a", 0.4749, 0.1511, 0.0073], ["O", "1a", 0.52, 0.7443, 0.285], ["O", "1a", 0.5157, 0.8382, 0.8952], ["O", "1a", 0.588, 0.6626, 0.6169], ["O", "1a", 0.6056, 0.4887, 0.9466], ["O", "1a", 0.6918, 0.3027, 0.6441], ["O", "1a", 0.6911, 0.4024, 0.2686], ["O", "1a", 0.742, 0.9841, 0.5552], ["O", "1a", 0.7774, 0.0793, 0.1919], ["O", "1a", 0.8303, 0.9384, 0.8685], ["O", "1a", 0.8809, 0.7072, 0.1903], ["O", "1a", 0.9333, 0.5636, 0.8676], ["O", "1a", 0.9698, 0.6586, 0.5079]], "relaxed_in": "r²SCAN", "starting_structure": "a calculated one from the Materials Project"}, "ground_state": {"method": "r²SCAN", "program": "our DFT code", "energy_above_hull_meV_per_atom": 8, "magnetic_order": "none"}, "notes_on_the_results": {"notes": ["Aligned by the mean electrostatic potential, HSE06's valence-band top lies 0.67 eV below r²SCAN's, and its conduction-band bottom 0.46 eV above r²SCAN's, whose gap is 3.67 eV with the supercell's settings. Unless it is said below, a deep level stays put while those edges move, so its depth changes by that edge's shift.", "At a charge of +2, its nearest Nb (at first 1.97 Å away) moves about 0.3 Å outwards, and its 2 nearest Sc (at first 2.16 Å away) move about 0.2 Å outwards. At a charge of +1, with one unpaired electron and 51% of the atoms' spin on one Nb, its nearest Nb (at first 1.97 Å away) moves about 0.15 Å outwards, and its 2 nearest Sc (at first 2.16 Å away) move about 0.1 Å outwards. At a charge of −1, with one unpaired electron and 57% of the atoms' spin on one Nb, its nearest Nb (at first 1.97 Å away) moves about 0.05 Å outwards, and its 2 nearest Sc (at first 2.16 Å away) move about 0.05 Å outwards.", "These energies put the crystal 8 meV per atom above its competing phases of other formulas, which is within the functional's error, so it is taken as level with them, which narrows the chemical potentials' range or fixes them.", "At a charge of +1 the defect can capture a hole from the valence-band top, which frees 3.83 eV. The atoms then move, by 3.2 amu^½ Å in mass-weighted distance, and give 1.11 eV to phonons, so the emission peaks at 2.73 eV. Of that relaxation, 0.30 eV is the correction for the cell's size, mostly for the ions' polarisation beyond it. The motion and its forces are only those within the cell. By the forces that set off that motion, the phonons' mean energy is 58 meV, and so the Huang–Rhys factor is 19. That makes the band 0.60 eV wide at half its height in the cold, and 0.66 eV at 300 K. The two states' parabolas cross 1.7 eV up, which is the classical barrier to capture without light. Any error in HSE06's gap passes into these energies. Stiff modes rule the phonons' mean energy, so the Huang–Rhys factor is a lower bound. The hole is taken from its band's edge, though by this method it first traps itself in this crystal, by 0.62 eV, which would lower the zero-phonon line by as much. In our tests in GaN, this method's emission peaks were 0.15 to 0.9 eV too low.", "At a charge of −1, but for the move of the conduction-band bottom to HSE06's, electrons are bound hardly more deeply than in the perfect crystal, if at all, and may lie on the host. So that charge isn't counted. Whether a charge more negative than +1 is stable isn't known, since that turns on an energy that this method can't give.", "These numbers aren't settled, and are only for information. With the Fermi level at the valence-band top, the formation energy came out at 2.52 eV at a charge of 0 and 6.54 eV at −1. Counted from the valence-band top, the runs put the level (+1/−1) at 4.09 eV.", "O₂ is taken as no richer than at 1000 K and 1 bar, and all else is at 0 K. With the Fermi level less than 2.74 eV above the valence-band top its energy is below zero, so it would form until it had pushed the Fermi level back."]}, "run_times": {"this_property": ["Our DFT code, r²SCAN single point (38 atoms, 3×3×3 k-mesh): 71 s on 4 vCPUs (AMD EPYC).", "Our DFT code, HSE06 single point with band energies (38 atoms, 12 k-points, bands at 3 k-points): 5.1 min on 16 vCPUs (Intel Xeon).", "Our DFT code, r²SCAN single point with band energies (38 atoms, 60 k-points, bands at 4 k-points): 29 s on 16 vCPUs (AMD EPYC).", "Our DFT code, r²SCAN DFPT Γ-point phonons, permittivity and Born charges with their ground state (38 atoms, 3×3×3 k-mesh, further k-points of its own for the field's response): 4.9 min on 16 vCPUs (AMD EPYC).", "pydefect, finite-size charge corrections, 16 runs: 2 to 5 s each on 4 vCPUs, summing to 58 s.", "Its runs, timed or not, include those on the perfect crystal, and any on an element, but not those behind its hull of competing phases."]}}